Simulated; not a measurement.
{"formula": "Sr3CaSe4", "space_group": "Cmmm", "property": "phonon spectrum", "method": {"name": "harmonic phonons by finite displacements in r²SCAN+rVV10", "program": "The DFT code for the forces and phonopy 4.13 for the dynamical matrices, with our own scripts for the force constants, their interpolation and the sums", "known_error": "In our tests of r²SCAN on insulators without moments, the highest optical frequency at Γ, without any longitudinal shift, was typically 1.3% from the measured one (91 crystals) and the entropy at 298 K 1.2% (62), with nine in ten within about 6 and 4%, but one soft polar mode was 30% too low. Those tests had phonopy's usual interpolation, and not this one, which hasn't been tested against measurement. It's least sure for the softest sound waves, which it can make too stiff or too soft, and so for the displacements, above all in layers, chains or molecules."}, "notes": ["The force constants are from frozen waves at 8 distinct wavevectors, on a superlattice that is at least 17 Å across.", "The LO–TO splitting is from Born charges and ε∞ found by perturbation theory with r²SCAN.", "The optical frequencies at Γ are without the shift of the longitudinal modes.", "The sums over the modes are given whether or not the crystal survives to each temperature, and leave out anharmonicity and thermal expansion.", "An instability between the calculated wavevectors could be missed, as could a weak one to a uniform strain.", "The Debye temperature is that of a Debye spectrum with the same mean frequency, and can lie far from the usual one, which rests on the sound waves.", "Wavevectors q are in the reciprocal axes of the conventional cell. After ≡ comes the shortest equivalent one.", "The remaining notes are on the crystal's structure and ground state.", "The gap in r²SCAN+rVV10 is typically 20 to 30% too narrow, by our tests."], "structure": {"cell": {"a": 8.717, "b": 12.323, "c": 4.357}, "sites": [["Sr", "2a", 0, 0, 0], ["Sr", "4f", 0.25, 0.25, 0.5], ["Ca", "2b", 0.5, 0, 0], ["Se", "4h", 0.2585, 0, 0.5], ["Se", "4i", 0, 0.2544, 0]], "relaxed_in": "r²SCAN+rVV10", "starting_structure": "a calculated one from the Alexandria database"}, "values": {"has_imaginary_modes": false, "highest_frequency_cm-1": 230, "optical_frequencies_at_gamma_cm-1": [72, 72, 106, 108, 109, 111, 112, 114, 118, 129, 130, 143, 148, 148, 153, 157, 157, 159, 165, 192, 204], "highest_longitudinal_frequency_at_gamma_cm-1": 230, "frequencies_at_zone_boundary_cm-1": {"q = (1, 0, 0) ≡ (0, 1, 0)": [51, 51, 56, 56, 77, 84, 106, 112, 114, 114, 124, 130, 132, 136, 149, 150, 154, 157, 157, 163, 165, 167, 193, 196], "q = (1/2, 1/2, 0)": [63, 64, 70, 70, 83, 92, 92, 97, 100, 112, 115, 120, 128, 133, 148, 148, 152, 153, 153, 157, 162, 184, 201, 226], "q = (1, 0, 1/2)": [69, 71, 72, 74, 105, 107, 108, 109, 111, 115, 117, 125, 128, 130, 148, 148, 148, 157, 160, 161, 165, 165, 192, 202], "q = (0, 0, 1/2)": [77, 83, 93, 93, 94, 101, 106, 114, 120, 121, 130, 132, 132, 133, 141, 141, 152, 159, 162, 165, 165, 165, 166, 194], "q = (1/2, 1/2, 1/2)": [79, 85, 87, 94, 97, 101, 104, 114, 114, 116, 121, 127, 131, 139, 147, 151, 152, 154, 156, 159, 163, 167, 179, 188]}, "dispersion_cm-1": {"(ζ, 0, 0)": {"ζ = 0": [0, 0, 0, 72, 72, 106, 108, 109, 111, 113, 114, 118, 129, 130, 148, 148, 152, 153, 157, 159, 165, 192, 192, 230], "ζ = 1/4*": [23, 32, 43, 76, 84, 97, 99, 103, 103, 113, 118, 124, 133, 138, 139, 143, 152, 155, 156, 157, 165, 192, 196, 227], "ζ = 1/2*": [44, 60, 76, 78, 80, 90, 90, 93, 104, 114, 124, 126, 128, 131, 140, 147, 148, 152, 157, 160, 164, 189, 200, 220], "ζ = 3/4*": [60, 61, 63, 65, 68, 88, 94, 106, 113, 116, 123, 126, 133, 137, 142, 146, 153, 155, 156, 159, 163, 178, 197, 207], "ζ = 1": [51, 51, 56, 56, 77, 84, 106, 112, 114, 114, 124, 130, 132, 136, 149, 150, 154, 157, 157, 163, 165, 167, 193, 196]}, "(0, ζ, 0)": {"ζ = 0": [0, 0, 0, 72, 72, 106, 108, 109, 111, 112, 114, 121, 129, 130, 143, 148, 153, 157, 157, 159, 162, 186, 204, 226], "ζ = 1/4*": [16, 16, 34, 70, 71, 101, 105, 108, 112, 114, 115, 125, 129, 134, 143, 145, 154, 157, 157, 159, 159, 185, 203, 224], "ζ = 1/2*": [31, 31, 66, 67, 67, 93, 94, 107, 113, 113, 127, 129, 136, 138, 140, 145, 153, 154, 157, 157, 158, 180, 201, 216], "ζ = 3/4*": [43, 43, 62, 62, 82, 85, 96, 106, 112, 114, 130, 133, 135, 137, 144, 149, 154, 155, 157, 157, 161, 172, 198, 203], "ζ = 1": [51, 51, 56, 56, 77, 84, 106, 112, 114, 114, 124, 130, 132, 136, 149, 150, 154, 157, 157, 163, 165, 167, 193, 196]}, "(0, 0, ζ)": {"ζ = 0": [0, 0, 0, 72, 72, 106, 108, 109, 111, 112, 116, 118, 129, 130, 143, 148, 148, 156, 157, 159, 165, 192, 204, 223], "ζ = 1/8*": [23, 32, 43, 76, 84, 104, 107, 108, 108, 115, 117, 120, 132, 133, 141, 147, 150, 154, 160, 160, 165, 188, 196, 220], "ζ = 1/4*": [44, 61, 80, 88, 98, 101, 101, 107, 108, 115, 124, 125, 135, 135, 138, 147, 147, 154, 161, 164, 164, 179, 179, 213], "ζ = 3/8*": [63, 85, 91, 95, 98, 99, 100, 109, 114, 122, 127, 130, 134, 138, 140, 141, 146, 160, 163, 163, 164, 164, 170, 202], "ζ = 1/2": [77, 83, 93, 93, 94, 101, 106, 114, 120, 121, 130, 132, 132, 133, 141, 141, 152, 159, 162, 165, 165, 165, 166, 194]}}, "density_of_states": {"bin_width_cm-1": 20, "percent_of_modes": [0, 1, 3, 9, 13, 16, 17, 22, 11, 6, 2, 0]}, "mean_frequency_cm-1": 128, "mean_frequency_by_element_cm-1": {"Sr": 121, "Ca": 160, "Se": 125}, "debye_temperature_of_the_mean_frequency_K": 245, "widest_gap_cm-1": 0, "zero_point_energy_meV_per_atom": 23.7, "vibrational_free_energy_meV_per_atom": {"50 K": 23, "100 K": 18, "200 K": -5, "298 K": -40, "600 K": -191, "1000 K": -452}, "vibrational_entropy_J_per_K_mol_atoms": {"50 K": 4.5, "100 K": 14.6, "200 K": 29.4, "298 K": 38.8, "600 K": 55.9, "1000 K": 68.6}, "isochoric_heat_capacity_J_per_K_mol_atoms": {"50 K": 9.7, "100 K": 18.8, "200 K": 23.1, "298 K": 24.1, "600 K": 24.7, "1000 K": 24.9}, "isochoric_specific_heat_at_298_K_J_per_g_K": 0.312, "mean_on_site_force_constant_N_per_m": {"Sr": 83, "Ca": 64, "Se": 78}, "rms_displacement_along_one_axis_at_298_K_Å": {"Sr": 0.095, "Ca": 0.102, "Se": 0.094}, "rms_displacement_along_one_axis_at_0_K_Å": {"Sr": 0.043, "Ca": 0.054, "Se": 0.044}, "rms_displacement_by_axis_at_298_K_Å": {"Sr": {"a": 0.095, "b": 0.095, "c": 0.094}, "Ca": {"a": 0.101, "b": 0.101, "c": 0.103}, "Se": {"a": 0.094, "b": 0.094, "c": 0.094}}}, "ground_state": {"method": "r²SCAN+rVV10", "program": "dft", "energy_above_hull_meV_per_atom": 12, "magnetic_order": "none"}, "notes_on_the_results": {"notes": ["For the interpolation, each force constant, apart from the dipoles' part, which is summed by Ewald's method, is shared among its pair's periodic images, with weights that fall as the seventh power of their distance, and the shares are then adjusted to meet Born and Huang's conditions of rotational invariance and zero stress. That leaves the modes at the superlattice's own wavevectors as they were calculated.", "The zone's boundary is listed only where a wave doubles the cell. The softest mode there has 55% of its kinetic energy on Sr and 45% on Se, and moves the atoms mostly along a.", "The spectrum has no gap wider than 6 cm⁻¹.", "The dispersion's lines are in the reciprocal axes of the conventional cell, and run from Γ up to the wave that doubles the primitive cell. A point with * is interpolated, which is least sure for the lowest branches, and can make a real mode imaginary, or an imaginary one real. At ζ = 0 the longitudinal modes have their shift for that direction."]}, "run_times": {"this_property": ["r²SCAN+rVV10 single point (8 atoms, 128 k-points): 26 s on 4 vCPUs (Intel Xeon).", "r²SCAN+rVV10 single point, 54 runs: from 6 s (8 atoms, 128 k-points) to 1.7 min (32 atoms, 32 k-points) on 16 vCPUs, summing to 28 min.", "r²SCAN DFPT permittivity and Born charges with their ground state (8 atoms, 54 k-points, further k-points of its own for the field's response): 12 s on 16 vCPUs (AMD EPYC).", "phonopy, phonon spectrum and thermal properties from given force constants (8 atoms): 2 s on 4 vCPUs (AMD EPYC).", "phonopy, phonon spectrum and thermal properties from given force constants (8 atoms): 3 s on 1 vCPU (Intel Xeon).", "phonopy, phonon density of states from given force constants (8 atoms): 1 s on 1 vCPU (Intel Xeon).", "phonopy, phonon dispersion from given force constants (8 atoms): 1 s on 1 vCPU (Intel Xeon).", "Together these used 7.4 vCPU-hours."]}}